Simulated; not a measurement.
{"formula": "K3SrCd2Cl9", "space_group": "P-3m1", "property": "relaxed structure and formation energy", "method": {"name": "r²SCAN+rVV10", "program": "dft"}, "notes": ["A learned potential took the relaxation's first steps, and DFT finished it. No distortion of lower symmetry was looked for, except any that an order of spins or orbitals brings, so the crystal may be unstable against one.", "The hull is built from a list of measured and predicted phases of these elements, in the same method. Most of those were relaxed by a learned potential and then loosely by DFT, which in a few left the potential's cell as it was.", "A label such as K1 counts that element's sites, in the structure's order.", "The formation energy is relative to bcc K, fcc Sr (ferromagnetic in r²SCAN+rVV10, unlike the real metal; the moments lower that metal by about 8 meV per Sr atom), hcp Cd and Cl₂ molecules.", "Our list of phases has no other structure of this formula, so none was compared.", "The gap of a halide in r²SCAN+rVV10 is typically 25 to 35% too narrow, by our tests."], "values": {"formation_energy_eV_per_atom": -2.019, "energy_above_hull_meV_per_atom": 89, "cohesive_energy_eV_per_atom": 3.3, "band_gap_eV": 3.91, "gap_is_direct": true, "least_direct_gap_eV": 3.91, "density_g_per_cm3": 2.76, "volume_Å3_per_atom": 30.08, "magnetic_order": "none", "dimensions_of_bonding": 3, "is_polar": false, "nearest_neighbours_Å": {"Cd–Cl": 2.55, "Sr–Cl": 2.81, "K–Cl": 3.29}, "neighbours": {"K1": "12 Cl (6 at 3.63 and 6 at 3.69 Å) [KCl₁₂ cuboctahedron]", "K2": "9 Cl (3 at 3.29 and 6 at 3.71 Å)", "Sr": "6 Cl at 2.81 Å [SrCl₆ octahedron, angles 82 to 98°]", "Cd": "6 Cl (3 at 2.55 and 3 at 2.64 Å) [CdCl₆ octahedron]", "Cl1": "2 Cd at 2.64 Å (180° apart) and 4 K (2 at 3.29 and 2 at 3.69 Å)", "Cl2": "1 Cd at 2.55 Å, 1 Sr at 2.81 Å and 3 K (1 at 3.63 and 2 at 3.71 Å)"}, "lowest_mixture_of_other_formulas": [{"formula": "KCdCl3", "space_group": "Pnma", "share_of_atoms": 0.611, "formation_energy_eV_per_atom": -1.818, "structure_is_from": "the Materials Project"}, {"formula": "KSr2Cl5", "space_group": "P2_1/c", "share_of_atoms": 0.267, "formation_energy_eV_per_atom": -2.785, "structure_is_from": "the Materials Project"}, {"formula": "K4CdCl6", "space_group": "R-3c", "share_of_atoms": 0.122, "formation_energy_eV_per_atom": -2.081, "structure_is_from": "the Materials Project"}], "energy_above_that_mixture_meV_per_atom": 89}, "structure": {"cell": {"a": 7.371, "c": 9.591}, "sites": [["K", "1a", 0, 0, 0], ["K", "2d", "1/3", "2/3", 0.2619], ["Sr", "1b", 0, 0, 0.5], ["Cd", "2d", "1/3", "2/3", 0.8372], ["Cl", "3e", 0.5, 0, 0], ["Cl", "6i", 0.1659, 0.8341, 0.6922]], "relaxed_in": "r²SCAN+rVV10", "before_relaxation": {"source": "a calculated one from the Alexandria database", "space_group": "P-3m1", "cell": {"a": 7.504, "c": 9.745}, "sites": [["K", "1a", 0, 0, 0], ["K", "2d", "1/3", "2/3", 0.2571], ["Sr", "1b", 0, 0, 0.5], ["Cd", "2d", "1/3", "2/3", 0.8339], ["Cl", "3e", 0.5, 0, 0], ["Cl", "6i", 0.1657, 0.8343, 0.6911]]}}, "notes_on_the_results": {"notes": ["Through its 6 Cl, Sr shares corners with 6 Cd. Through its 6 Cl, Cd shares corners with 3 Sr and 3 Cd (Cd–Cl–Cd 180°). That count leaves out K.", "No moments survive from a start with parallel spins.", "The band gap is direct, at Γ. The valence bands are as high at L, to within 0.01 eV."], "on_the_method": {"known_error": "On compounds with a large volume per atom in our tests, it missed measured formation enthalpies by 0.06 eV per atom and volumes by 1.7% on average. Its competing phases and elements may have used any of our builds. Put on one zero, their energies agreed within 0.13 meV per atom in nine of ten, but about one magnetic run in fifty ended in another state."}}, "run_times": {"relaxation_and_ground_state": ["The learned potential PET-MAD, first guess at the structure, which DFT may not use (15 atoms): 12 s on 4 vCPUs (AMD EPYC).", "r²SCAN+rVV10 single point (15 atoms, 18 k-points, spin-polarised): 26 s on 4 vCPUs (Intel Xeon).", "r²SCAN+rVV10 relaxation (15 atoms, 18 k-points, 6 steps): 33 s on 4 vCPUs (Intel Xeon).", "r²SCAN+rVV10 relaxation (15 atoms, 100 k-points, 2 steps): 14 s on 16 vCPUs (Intel Xeon).", "r²SCAN+rVV10 single point with band energies (15 atoms, 18 k-points, bands at 24 k-points): 12 s on 16 vCPUs (Intel Xeon).", "r²SCAN+rVV10 single point with band energies (15 atoms, 18 k-points, bands at 8 k-points): 18 s on 4 vCPUs (Intel Xeon).", "Together these used 13 vCPU-minutes."]}}